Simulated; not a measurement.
{"formula": "TaNi6Ga", "space_group": "P-6m2", "property": "orbital make-up of the electronic states", "method": {"name": "r²SCAN, with Löwdin's projections of the states", "program": "our DFT code", "known_error": "In our tests on 61 crystals, our DFT code and VASP agreed within 0.05 eV on a centre and 1 point on a share nine times in ten, but another choice of orbitals often changes a share by 10 to 60% of itself, and typically moves a centre by 0.1 eV, or by 0.3 for an early metal's d and 0.7 for a metal's p."}, "notes": ["Our DFT code projects the states on free atoms' orbitals, made orthogonal by Löwdin's method, and our own script averages over energy, so counts and shares are approximate.", "A shell's centre is the mean energy of the middle 80% of its filled states, over all its element's atoms, and its marks are the means around their 10% and 90% points. Its count includes its share of the bonds, so a formally empty shell has one too.", "Energies are from the Fermi level, and states are counted down to −12 eV, or −17 for Ta 5d, Ga 4s and Ga 4p. A shell may have gaps between its marks, so its centre is a mean and needn't be a level. Weight in a distant band can pull a mark far out, and the centre too.", "Densities of states are of both spins, and are converged to about 5%, except beside narrow peaks and in dips. Those at the Fermi level are averaged over about 0.1 eV, so beside a steep edge they take in its tail.", "The rest of the states lies in shells that aren't named, such as most elements' outer s, or in no orbital, as between the atoms. Most metals' empty p shells aren't projected on, so their neighbours' counts and shares take in part of that weight.", "These states are calculated without spin–orbit coupling, which would split Ta 5d."], "caution": "The crystal's structure or ground state is in some doubt; see the notes after the results.", "values": {"filled_shells": {"Ta 5d": {"electrons_per_atom": 4.1, "centre_eV": -3.5, "lower_mark_eV": -5.4, "upper_mark_eV": -1.2}, "Ni 3d": {"electrons_per_atom": 8.8, "centre_eV": -2.12, "lower_mark_eV": -4.0, "upper_mark_eV": -0.7}, "Ga 4s": {"electrons_per_atom": 1.2, "centre_eV": -7.9, "lower_mark_eV": -9.6, "upper_mark_eV": -3.9}, "Ga 4p": {"electrons_per_atom": 2.7, "centre_eV": -4.34, "lower_mark_eV": -6.8, "upper_mark_eV": -1.5}}, "states_at_the_fermi_level_per_eV_per_atom": 0.42, "mean_states_per_eV_per_atom_in_ranges_from_the_fermi_level": {"−1.5 to 0 eV": 1.63, "−0.3 to 0 eV": 0.45, "0 to 0.3 eV": 0.4, "0 to 1.5 eV": 0.53}, "shares_at_the_fermi_level_percent": {"Ni 3d": 65, "Ta 5d": 15, "Ga 4p": 7, "the rest": 13}, "states_at_the_fermi_level_per_eV_per_atom_of_its_element": {"Ta 5d": 0.5, "Ni 3d": 0.37, "Ga 4s": 0.016, "Ga 4p": 0.24}}, "structure": {"cell": {"a": 5.08, "c": 4.128}, "sites": [["Ta", "1a", 0, 0, 0], ["Ni", "3j", 0.5023, 0.4977, 0], ["Ni", "3k", 0.8279, 0.1721, 0.5], ["Ga", "1d", "1/3", "2/3", 0.5]], "relaxed_in": "r²SCAN", "starting_structure": "a calculated one from the Alexandria database"}, "ground_state": {"method": "r²SCAN", "program": "our DFT code", "energy_above_hull_meV_per_atom": 79, "magnetic_order": "none"}, "notes_on_the_results": {"notes": ["Within 1.5 eV of the Fermi level the density of states, per eV and atom and averaged over about 0.1 eV, is highest (2.62) at −1.05 eV. It stays above half of that from −2.53 to −0.83 eV, which reaches beyond those 1.5 eV. Within 1.5 eV of the Fermi level it is lowest (0.33) at +0.30 eV.", "The remaining notes are on the crystal's structure and ground state.", "The crystal lies 79 meV per atom above another structure of this formula, one from the Materials Project in space group P4/mmm."]}, "run_times": {"this_property": ["Our DFT code, r²SCAN single point with density of states (8 atoms, 576 k-points, 3,600-point k-mesh for the density of states): 2.7 min on 4 vCPUs (Intel Xeon)."]}}